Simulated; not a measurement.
{"formula": "CuAlSeS", "space_group": "I2_12_12_1", "property": "surface energy and band edges", "of": {"face": "(0 1 1)", "terminations": ["Se, with Al at 0.59 Å beneath it as cut", "Cu, with S at 0.68 Å beneath it as cut"]}, "method": {"name": "r²SCAN on a slab, with HSE06 for the band edges that are marked so", "program": "dft", "known_error": "In our tests on ten faces, ionisation energies were on average 0.4 eV off in HSE06 and 0.8 in r²SCAN, and up to 1.1 and 1.7 too low (MgO), and seven faces' affinities 0.3 and 0.4 eV off on average, and up to 0.9 and 1.2; the surface energy is untested."}, "notes": ["The cut breaks 6.1 Cu–Se (2.43 Å), 3.0 Al–S (2.28 Å) and 3.0 Cu–S (2.30 Å) bonds per nm², for the two new faces together.", "The slab's two sides differ, so its energy and stress are their means, and any pair of numbers is in the order of the terminations.", "The slab is bare and stoichiometric. A learned potential (PET-OMat) chose its cut and starting positions, from which r²SCAN relaxed it, with its middle held. A reconstruction may have been missed.", "The remaining notes are on the crystal's structure and ground state.", "r²SCAN puts Cu's and Ag's filled d levels too high, so such a compound's gap is typically 0.6 to 1.1 eV too narrow, and can close."], "caution": "Some of these results are doubtful; see the notes after them.", "values": {"mean_surface_energy_J_per_m2": 0.55, "ionisation_energy_eV": [5.43, 5.35], "electron_affinity_eV": [3.61, 3.53], "ionisation_energy_hse06_eV": [6.09, 6.01], "electron_affinity_hse06_eV": [3.46, 3.38], "mean_tensile_surface_stress_averaged_over_directions_N_per_m": -0.2, "outer_atoms_move_out_from_slab_middle_A": [{"Se": 0.05}, {"Cu": -0.97}]}, "structure": {"cell": {"a": 5.447, "b": 5.436, "c": 10.765}, "sites": [["Cu", "4c", 0, 0.25, 0.1395], ["Al", "4c", 0, 0.25, 0.6297], ["Se", "4b", 0.25, 0.4978, 0], ["S", "4a", 0.2614, 0, 0.25]], "relaxed_in": "r²SCAN", "starting_structure": "a calculated one from the Materials Project", "slab": {"atoms": 40, "thickness_A": 24.3, "surface_cell": {"a": 5.45, "b": 6.62, "gamma": 65.7}}}, "ground_state": {"method": "r²SCAN", "program": "dft", "energy_above_hull_meV_per_atom": 9, "magnetic_order": "none"}, "notes_on_the_results": {"notes": ["Relaxing moves Cu atoms by up to 1.1 Å, so the values are of a face that has rearranged, and may no longer end as it was cut."]}, "run_times": {"this_property": ["The learned potential PET-OMat, first guess at the structure, which DFT may not use (8 atoms): 8 s on 4 vCPUs (Intel Xeon).", "The learned potential PET-OMat, screening and relaxations of candidate slabs, 3 runs (at most 128 atoms): from 26 s (1 face) to 4.4 min (14 faces) on 16 vCPUs (AMD EPYC), summing to 5.7 min.", "r²SCAN single point, 9 runs (16 k-points, cell with vacuum): from 17 s (24 atoms) to 48 s (40 atoms) on 16 vCPUs (AMD EPYC), summing to 4.8 min.", "r²SCAN single point, 6 runs: from 11 s (8 atoms, 80 k-points) to 25 s (24 atoms, 6 k-points, cell with vacuum) on 4 vCPUs (AMD EPYC), summing to 98 s.", "r²SCAN relaxation in a fixed cell, 6 runs (9 k-points, cell with vacuum): from 19 s (24 atoms, 5 steps) to 34 s (40 atoms, 5 steps) on 16 vCPUs (AMD EPYC), summing to 2.7 min.", "r²SCAN single point with band energies, 3 runs (40 atoms, 16 k-points, cell with vacuum): from 49 s (bands at 29 k-points) to 66 s (bands at 20 k-points) on 16 vCPUs (AMD EPYC), summing to 3.0 min.", "r²SCAN single point with band energies, 2 runs (8 atoms, bands at 1 k-point): 9 s (48 k-points) and 11 s (75 k-points) on 4 vCPUs (AMD EPYC).", "HSE06 single point with band energies (8 atoms, 75 k-points, bands at 3 k-points): 23 s on 16 vCPUs (AMD EPYC).", "HSE06 single point, 3 runs (24 atoms, cell with vacuum): from 4.0 min (4 k-points) to 8.4 min (6 k-points) on 16 vCPUs, summing to 17 min.", "Together these used 9.1 vCPU-hours.", "These runs were for 3 cuts of its faces together."]}}